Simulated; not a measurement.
{"title": "The residual resistivity of Co2Si (space group Pnma) with Si on sites of Co, 12.0 for each 100 of all its sites, which is 18% of its Co sites", "composition, at.%": {"Co": 54.7, "Si": 45.3}, "the perfect crystal": "Co2Si (space group Pnma), Pnma (62)", "series": ["The residual resistivity of Co2Si (space group Pnma) with Si on sites of Co", "The residual resistivity of Co2Si (space group Pnma) with defects, about 12 for each 100 of all the crystal's sites", "The residual resistivity of silicides with Si on sites of the other element, about 12 for each 100 of all the crystal's sites"], "method": "The Kubo–Greenwood formula, summed by our own script on the levels and velocities of plane-wave PAW DFT in VASP 6.6.1, in PBEsol, r²SCAN and LDA, all on structures that PBEsol relaxed at 400 eV on 2×2×2 k-points. Each method has one self-consistent run on each cell, on 8 other inequivalent k-points, at 400 eV, with a Gaussian smearing of 0.1 eV and the PBE PAW datasets Si and Co. The moments are collinear and began parallel, but were free to turn over, and no other magnetic order was tried. Each spin's resistivity is fitted alone, and the two are combined in parallel, as if no spin flipped. PBEsol comes first, since r²SCAN tends to overestimate metals' moments. Since weak moments are easily lost, each run's charge first settled without spin, and moments of 0.8 μB on each Co then had 20 steps of plain mixing, before Pulay's. The atoms' relaxation lacked that care, and may have had smaller moments or none. A periodic cell conducts perfectly by itself, so each one's conductivity, as a mean over directions, was summed with an added scattering rate η of 0.1 to 0.5 eV (a Lorentzian's half width), and fitted to 1/(ρ + aη) + cη. The result is the cells' mean ρ, and the extrapolation is our own. The atoms are at rest, so it leaves out phonons, as well as grain boundaries, surfaces, spin–orbit coupling and localisation beyond the cell.", "structures found by": "Three supercells of different shapes each had 128 Co and 64 Si sites. In each, 23 random Co atoms were replaced by Si. Each cell was shaken and relaxed on the learned potential PET-MAD, and PBEsol then relaxed its atoms and its cell. The disorder is frozen in, and wasn't annealed. We didn't calculate whether the crystal would hold so much, or would hold it in this form, so a real film may instead have other defects, clusters or a second phase.", "our tests": "We compared about 680 of our results with about 3 defects for each 100 sites, in PBEsol, with the dilute limit by another method and program, which they needn't match exactly. In hosts with ample carriers, about 530 defects with no spin gave a median of 0.99 times that limit, with four fifths between 0.78 and 1.22 times, and all between 0.3 and 2.5. Another 70 weak scatterers, whose limit is under 5 µΩ·cm, gave 0.8 to 2.3 times, and 34 that were run with spin 0.2 to 1.9. In semimetals and other hosts with few carriers, 46 gave 0.1 to 3.3 times. That leaves out the cases that we call unresolved and ten whose guests lay in another place, and no larger amount was compared. The functionals share these errors, so their spread is no bound on them.", "lab check": "This method narrowly passed its lab check on crystals. r²SCAN (or PBEsol, for three with moments) was off by a factor of 1.32 on average, where our limit for passing is 1.35, against the measured residual resistivities of 21 crystals with 2 to 26% of vacancies or solutes. It gave 0.6 to 1.3 times the measured value, but 3.5 times for one nitride whose perfect crystal is unstable. It put in the right order all ten pairs that differ only in amount, and whose measured values differ by over 20%. None had interstitials or exchanged atoms, and none was of NiAl, TiN, Ru, Mo, Rh or Ir.", "doubts": ["Its moments began parallel, and its electrons' spins never flip. Unaligned moments or spin–orbit coupling could raise the value. r²SCAN tends to overestimate metals' moments.", "Some of these results are doubtful; see the notes after them."], "results": {"r²SCAN": {"the residual resistivity, in µΩ·cm": 206, "the same from each cell alone, µΩ·cm": [198, 208, 213], "the same from η of 0.2 to 0.6 eV, µΩ·cm": 206, "the same for each spin alone, along the starting moments and against them, as a mean over the cells with spin, µΩ·cm": [280, 800], "the same for the perfect crystal, which should give zero, µΩ·cm": 21.9, "the perfect crystal's for each spin alone, µΩ·cm": [43.2, 50.6], "the perfect crystal's states there": 0.52}, "LDA": {"the residual resistivity, in µΩ·cm": 198, "the same from each cell alone, µΩ·cm": [195, 196, 204], "the same from η of 0.2 to 0.6 eV, µΩ·cm": 200, "the same for each spin alone, along the starting moments and against them, as a mean over the cells with spin, µΩ·cm": [400, 400], "the same for the perfect crystal, which should give zero, µΩ·cm": 52.5, "the perfect crystal's for each spin alone, µΩ·cm": [87.0, 132.3], "the perfect crystal's states there": 0.99}}, "the methods' range, as % of their mean": 4, "the resistivity over the number of defects for each 100 of all the sites, µΩ·cm": {"r²SCAN": 17, "LDA": 17}, "the first cell": {"vectors, Å": [[-9.883, -3.761, -7.244], [-9.663, 3.65, 6.999], [-0.026, 11.095, -7.11]]}, "notes_on_the_results": {"doubts": ["The perfect crystal should give zero, but gives 43 µΩ·cm in PBEsol, 22 µΩ·cm in r²SCAN and 52 µΩ·cm in LDA, as the fit can take low transitions between a crystal's own bands for scattering. But these cells' spectrum in PBEsol is flat on average up to 0.3 eV, and each method's value is within 10% of what its lowest 0.05 eV gives with no fit, so the fit probably doesn't err so here.", "The perfect crystal has few or slow carriers, which so few k-points sample poorly, so with few or weak defects the value may be off severalfold.", "Any ferromagnetism of this crystal is weak, depends on the functional, and may not be the real crystal's.", "A cell changed its shape by 3%, which a film's surroundings might not allow."]}, "run_times": ["relaxations with the learned potential PET-MAD, and not DFT, 4 runs (192 atoms): 26 to 88 s each on 4 vCPUs (Intel Xeon).", "PBEsol test for moments, in VASP, 4 runs (192 atoms): 1,983 to 2,548 s each on 32 vCPUs (AMD EPYC).", "PBEsol relaxation, in VASP, 6 runs (192 atoms): 2,010 to 6,680 s each on 32 vCPUs (AMD EPYC, Intel Xeon).", "r²SCAN single point with optical matrix elements, in VASP, 6 runs (192 atoms): 5,843 to 13,492 s each on 32 vCPUs (AMD EPYC, Intel Xeon).", "PBEsol single point with optical matrix elements, in VASP, 6 runs (192 atoms): 4,881 to 6,028 s each on 32 vCPUs (AMD EPYC, Intel Xeon).", "LDA single point with optical matrix elements, in VASP, 6 runs (192 atoms): 3,721 to 7,324 s each on 32 vCPUs (AMD EPYC, Intel Xeon)."]}